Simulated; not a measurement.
{"formula": "Na8AmSi6O18", "space_group": "R-3m", "property": "magnetic ground state among collinear orders", "method": {"name": "r²SCAN", "program": "dft", "known_error": "On compounds of Ce, Yb and the actinides in our tests, it told rightly whether a magnet has a net moment or is an antiferromagnet in 29 of 41, and gave moments to 30 of 43 that have no magnetic order."}, "notes": ["The moments are spins alone, and a site's is that within a sphere whose radius is about 0.4 of its atom's shortest bond.", "The values with spin–orbit coupling rest on a further run, with no atom moved and the spins started along c. All the others leave it out.", "Nearly all the compounds of Am from which the hull is built are copies of like elements' compounds, so a missing competing phase is likelier than usual.", "A partly filled 5f shell has several states in r²SCAN, and a calculation can end in one that is up to 0.1 eV per atom above the lowest, with another gap and another ranking of the magnetic orders. In our tests against measurement, r²SCAN bound trivalent americium too weakly, by about 0.8 eV for each Am atom, and tetravalent by 0.4. So it can make americium divalent where it really isn't.", "The moments on americium are the spins alone, without the orbital moment, which opposes the spin and is usually as large or larger. The real moments on americium, and their order, may be quite different, or they may vanish.", "r²SCAN puts the filled 5f levels of americium too high and the empty ones too low, so the real gap may be much wider than r²SCAN's, as it was by 1.5 to 2 eV in our tests of three dioxides.", "With spin–orbit coupling a gap in r²SCAN is usually too narrow, so it needn't be nearer the real one than the gap without."], "caution": "Some of these results are doubtful; see the notes after them.", "structure": {"cell": {"a": 10.374, "c": 13.394}, "sites": [["Na", "6c", 0, 0, 0.2509], ["Na", "9d", 0.5, 0, 0.5], ["Na", "9e", 0.5, 0, 0], ["Am", "3a", 0, 0, 0], ["Si", "18h", 0.1513, 0.8487, 0.5661], ["O", "18g", 0.2529, 0, 0.5], ["O", "18h", 0.092, 0.908, 0.1099], ["O", "18h", 0.1158, 0.8842, 0.6742]], "relaxed_in": "r²SCAN", "starting_structure": "a guess, made by putting other elements into another crystal's structure, with its cell estimated from like compounds, by learned potentials and a fit to DFT's volumes"}, "values": {"magnetic_order": "ferromagnetic", "kind_of_order_is_decided_in_this_method": false, "net_moment_μB_per_formula_unit": 5.0, "magnetisation_T": 0.14, "site_moments_μB": {"Am": 4.58}, "with_spin_orbit": {"sizes_of_spin_moments_μB": {"Am": 4.42}, "net_spin_moment_μB_per_formula_unit": 4.86}, "without_it_on_the_same_k_points": {"sizes_of_spin_moments_μB": {"Am": 4.58}, "net_spin_moment_μB_per_formula_unit": 5.0}, "list_of_orders": [{"order": "spins opposed in 1/3 of the Am–Am pairs at 7.47 Å", "energy_meV_per_magnetic_atom": 0.0}, {"order": "parallel spins", "energy_meV_per_magnetic_atom": 0}, {"order": "spins opposed in all of the Am–Am pairs at 7.47 Å", "energy_meV_per_magnetic_atom": 0.1}, {"order": "spins opposed in 2/3 of the Am–Am pairs at 7.47 Å", "energy_meV_per_magnetic_atom": 0.2}]}, "ground_state": {"method": "r²SCAN", "program": "dft", "energy_above_hull_meV_per_atom": 14}, "notes_on_the_results": {"notes": ["By their coarse meshes of k-points, the list's energies can be several meV off.", "The magnetic order is undecided, since the lowest states are too close to rank with confidence. One of them has opposed spins and no net moment, and the values are for another. The spins lie 7.5 Å or more apart and hardly couple, so they would be paramagnetic at all but the lowest temperatures.", "This is the lowest state found from four collinear starts. The list's distances and energies, per Am, are from rougher runs with fewer k-points, on the structure relaxed from parallel spins. With the full k-points, and relaxed only where that promised a gain, the best other state lies within 0.1 meV per Am of it. In the rougher runs, an opposed order at +0.1 meV per Am has a gap in r²SCAN that is 0.05 eV wider than parallel spins'."]}}